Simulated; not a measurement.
{"formula": "Y2NiCoO6", "space_group": "P2_1/c", "property": "electronic permittivity and Born charges", "method": {"name": "HSE06 perturbation theory, with the ions held, on the structure from r²SCAN+U (U = 2.4 eV on Ni and 2.3 eV on Co), in its magnetic order", "program": "dft", "known_error": "In our tests of HSE06 on 15 magnetic insulators, beside four in which it gave no value or didn't finish, the electronic permittivity was typically 6% from the measured one, and no crystal's mean error was much over 10%, except in two compounds of Eu, whose values were 20 and 51% too high."}, "notes": ["The indices and the reflectance, at normal incidence, hold well below the gap and above the vibrations, and the polarisability is by Clausius and Mossotti's relation. A single permittivity is a mean over directions, and the single index and the reflectance follow from the mean electronic permittivity. The principal indices are listed lowest first, and the birefringence is their spread.", "Tensors have x along a and y in the plane of a and b, and a Born tensor is that of the atom at its site's listed position, with a row for each direction of the field. An element's sites are numbered in the structure's order.", "The structure's stability wasn't tested in HSE06.", "The remaining notes are on the crystal's structure and ground state.", "In our tests on oxides, the gap in r²SCAN with a U missed measured ones by 0.5 eV on average, and was about as often too wide as too narrow.", "r²SCAN+U can choose the wrong magnetic order, or give one to a crystal that really has none."], "caution": "Some of these results are doubtful; see the notes after them.", "values": {"electronic_permittivity": 6.89, "refractive_index": 2.62, "principal_refractive_indices": [2.586, 2.61, 2.676], "birefringence": 0.09, "reflectance_below_the_gap": 0.201, "electronic_polarisability_Å3_per_formula_unit": 16.9, "electronic_permittivity_tensor": [[6.78, 0, 0.05], [0, 7.16, 0], [0.05, 0, 6.72]], "born_charges_e": [{"site": "Y", "mean": 3.9, "tensor": [[3.98, 0.22, 0.32], [0.34, 3.96, 0.15], [-0.19, 0.55, 3.75]]}, {"site": "Ni", "mean": 2.41, "tensor": [[2.29, 0.2, -0.2], [-0.18, 2.59, -0.01], [0.22, 0.12, 2.35]]}, {"site": "Co", "mean": 3.23, "tensor": [[3.01, 0.37, 0.43], [-0.3, 3.35, -0.28], [-0.54, -0.32, 3.32]]}, {"site": "O1", "mean": -2.22, "tensor": [[-2.67, 0.45, -0.21], [0.75, -2.19, 0.32], [-0.12, -0.02, -1.8]]}, {"site": "O2", "mean": -2.27, "tensor": [[-1.98, -0.79, -0.55], [-0.44, -3.07, -0.66], [-0.25, -0.24, -1.77]]}, {"site": "O3", "mean": -2.22, "tensor": [[-1.98, 0.24, 0.32], [0.36, -1.67, 0.25], [0.72, 0.34, -3.02]]}]}, "structure": {"cell": {"a": 5.192, "b": 5.53, "c": 9.048, "beta": 124.8}, "sites": [["Y", "4e", 0.23, 0.0719, 0.7493], ["Ni", "2a", 0, 0, 0], ["Co", "2d", 0.5, 0, 0.5], ["O", "4e", 0.1529, 0.1886, 0.4501], ["O", "4e", 0.2617, 0.7064, 0.4465], ["O", "4e", 0.3597, 0.0315, 0.2582]], "relaxed_in": "r²SCAN+U (U = 2.4 eV on Ni and 2.3 eV on Co)", "starting_structure": "a calculated one from the Alexandria database"}, "ground_state": {"method": "r²SCAN+U", "program": "dft", "energy_above_hull_meV_per_atom": 0, "magnetic_order": "ferromagnetic"}, "notes_on_the_results": {"notes": ["Where the gap without exact exchange is narrow or closed, as it is here, HSE06's electronic permittivity can be far off.", "The remaining notes are on the crystal's structure and ground state.", "Learned potentials relaxed some other structures of this formula and put them higher, and DFT didn't calculate them, so one may still be lower."]}, "run_times": {"this_property": ["HSE06 single point (20 atoms, 36 k-points, spin-polarised): 3.5 min on 16 vCPUs (AMD EPYC).", "HSE06 DFPT permittivity and Born charges with their ground state (20 atoms, 36 k-points, further k-points of its own for the field's response, spin-polarised): 27 min on 32 vCPUs (Intel Xeon).", "Together these used 15 vCPU-hours."]}}